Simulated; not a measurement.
{"formula": "BaSrSi4", "space_group": "Pnma", "property": "refractive index and optical absorption", "method": {"name": "r²SCAN by independent particles, moved to HSE06's gap, without excitons, local fields, phonons or spin–orbit coupling", "program": "dft", "known_error": "In our tests on 54 crystals with direct gaps over 1.2 eV, it missed the refractive index measured below the gap by 3% on average, while Abbe numbers were about a quarter too high, and absorption near the edge was often only half the measured."}, "notes": ["The onsets share the error of HSE06's gap. In our tests on 150 semiconductors to which it gave 1 to 4 eV, HSE06 missed the measured gap by 0.3 eV on average, and was up to about 1 eV too narrow in ionic ones.", "Coordinates of k are in the reciprocal axes of the conventional cell."], "caution": "The crystal's structure or ground state is in some doubt; see the notes after the results.", "structure": {"cell": {"a": 9.158, "b": 6.578, "c": 11.25}, "sites": [["Ba", "4c", 0.019, 0.25, 0.1868], ["Sr", "4c", 0.3579, 0.25, 0.906], ["Si", "4c", 0.1981, 0.25, 0.4624], ["Si", "4c", 0.4047, 0.25, 0.5952], ["Si", "8d", 0.1874, 0.0684, 0.6465]], "relaxed_in": "r²SCAN", "starting_structure": "a calculated one from the Alexandria database"}, "values": {"refractive_index_at_long_wavelengths": 3.46, "electronic_permittivity": 12.0, "refractive_index_at_589_nm": 4.39, "refractive_index_at_589_nm_by_polarisation": {"along a": 3.96, "along b": 4.62, "along c": 4.58}, "birefringence_at_long_wavelengths": 0.05, "birefringence_at_589_nm": 0.655, "abbe_number": null, "onset_of_direct_absorption_at_1_per_μm_eV": 1.39, "onset_above_band_gap_eV": 0.13, "onset_of_direct_absorption_at_10_per_μm_eV": 1.75, "direct_absorption_at_589_nm_per_μm": 19, "efficiency_of_an_ideal_solar_cell_0.5_μm_thick_by_direct_absorption_percent": 29.1}, "ground_state": {"method": "r²SCAN", "program": "dft", "energy_above_hull_meV_per_atom": 50, "magnetic_order": "none"}, "notes_on_the_results": {"notes": ["Every transition is moved up by 0.26 eV, which makes the least direct gap 1.38 eV, as in HSE06. The band gap in HSE06 is 1.25 eV, and without phonons nothing is absorbed between the two.", "The transition across r²SCAN's least direct gap, at a point near k = (0, 0.39, 0), is weak: its Kane energy 2|p|²/m is 0.85 eV, as a mean over polarisations (2.6 along a, 0.00 along b and 0.00 along c). The first transition at that point whose mean Kane energy is 1 eV or more lies 0.91 eV higher.", "Some polarisation reaches 1 per μm at 1.38 eV, and at 1.56 eV all of them do, a spread of 0.18 eV. By axis, it is first reached at 1.38 eV along a, 1.56 eV along b and 1.50 eV along c.", "Up to 8 eV, the mean ε₂, smoothed by 0.1 eV, has a peak of 19 at 2.8 eV.", "Light of 589 nm lies above the direct gap, so the index there is the real part of a complex one, which we haven't tested and which can change fast with the wavelength. The mean index doesn't rise from 656 nm to 486, where it is 4.33 and 4.25, so it has no Abbe number.", "Sunlight (AM1.5G) offers 37.4 mA/cm² above the band gap of 1.25 eV, of which a film 500 nm thick on a mirror, with no reflection at its front, absorbs 33.1 by direct transitions. With only the radiative loss of a perfect absorber with that gap, a film's efficiency would be 29.1%.", "The remaining notes are on the crystal's structure and ground state.", "Another structure of this formula, one from the Materials Project in space group C222_1, lies 37 meV per atom below the crystal.", "At its size, the gap in r²SCAN is typically 20 to 40% too narrow, by our tests, and can be under half the real one."]}, "run_times": {"this_property": ["HSE06 single point with band energies (24 atoms, 24 k-points, bands at 7 k-points): 28 s on 32 vCPUs (AMD EPYC).", "r²SCAN single point with independent-particle optics (24 atoms, 45 k-points, 232 bands, k·p interpolation between the k-points): 2.7 min on 4 vCPUs (AMD EPYC).", "r²SCAN single point with independent-particle optics (24 atoms, 45 k-points, 1 k-point for the optics, 77 empty bands): 48 s on 4 vCPUs (AMD EPYC).", "Together these used 29 vCPU-minutes."]}}